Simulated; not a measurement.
{"formula": "MgZrPt2Sb2", "space_group": "I-42d", "property": "lattice thermal conductivity", "of": {"temperature_K": 300}, "method": {"name": "the phonons' Boltzmann equation with three-phonon, four-phonon and isotope scattering, and wave-like tunnelling between branches, on forces from r²SCAN", "program": "The DFT code, phono3py 4.13 and FourPhonon 1.3, with our own scripts for the force constants", "known_error": "In our test of r²SCAN near 300 K on 44 crystals that are bonded in three dimensions, it lay typically 13% above single crystals' measured values and 50% above polycrystals', and one in ten was off by a factor of 2."}, "notes": ["The crystal is taken as perfectly ordered, and any mixing of its elements on one kind of site, as in a solid solution, would usually lower the conductivity, and greatly if their masses differ widely.", "The conductivity is a mean over directions, for the perfect lattice as it is at 0 K, whether or not that survives to this temperature.", "The force constants were fitted to the forces in 118 randomly displaced supercells, with Born charges found by perturbation theory with r²SCAN.", "The strongest bonds set the cubic forces' share, which says little of a loosely held atom.", "The carriers' medians are weighted by the heat that each mode carries, and that of the free path needn't be the product of the other two. These medians follow whichever modes still carry the heat, so more scattering can raise them.", "Branches are counted from the lowest at each wavevector.", "The phonons' mesh has 810 wavevectors, and a listed mode's share of the heat is that of all its equivalent wavevectors together. The modes nearest Γ also stand for the longer waves that the mesh misses, so their shares, and those of the lowest frequencies, depend on the mesh.", "Tunnelling between branches is in the conductivity, and is left out of the shares of the heat and of the medians.", "Wavevectors q are in the reciprocal axes of the conventional cell.", "The values leave out spin–orbit coupling.", "The remaining notes are on the crystal's structure and ground state.", "The ground state's two gaps alone don't show whether spin–orbit coupling has inverted the bands.", "With spin–orbit coupling a gap in r²SCAN is usually too narrow, unless the bands are inverted, so it needn't be nearer the real one than the gap without."], "caution": "The crystal's structure or ground state is in some doubt; see the notes after the results.", "values": {"conductivity_W_per_m_K": 7.9, "conductivity_by_axis_W_per_m_K": {"a": 8.0, "b": 8.0, "c": 7.9}, "isotopically_pure_conductivity_W_per_m_K": 8.0, "conductivity_in_100_nm_grains_W_per_m_K": 4.2, "conductivity_by_axis_within_one_100_nm_grain_W_per_m_K": {"a": 4.3, "b": 4.3, "c": 4.0}, "frequency_below_which_heat_is_carried_in_100_nm_grains_cm-1": {"50%": 58, "90%": 115}, "percent_of_heat_by_the_lowest_three_branches_in_100_nm_grains": 69, "lattice_thermal_diffusivity_mm2_per_s": 4.3, "isochoric_heat_capacity_MJ_per_m3_K": 1.84, "heat_carriers": {"median_free_path_nm": 82, "median_speed_km_per_s": 2.2, "median_lifetime_ps": 32, "percent_of_heat_capacity_that_carries_half_the_heat": 1.0}, "frequency_below_which_heat_is_carried_cm-1": {"50%": 46, "90%": 88}, "percent_of_heat_by_frequency_cm-1": {"0 to 20": 9, "20 to 40": 31, "40 to 60": 31, "60 to 80": 15, "80 to 100": 7, "100 to 120": 2, "120 to 140": 2, "over 140": 3}, "percent_of_heat_by_branch": {"1": 27, "2": 21, "3": 34, "4": 3, "5": 2, "6": 2, "7 to 36": 11}, "modes_that_carry_the_most_heat": [{"branch": 3, "at": "q = (1/9, 0, 0)", "equivalent_wavevectors": 4, "frequency_cm-1": 25, "speed_km_per_s": 4.2, "lifetime_ps": 160, "percent_of_heat": 5.8}, {"branch": 3, "at": "q = (0, 0, 1/5)", "equivalent_wavevectors": 2, "frequency_cm-1": 23, "speed_km_per_s": 4.2, "lifetime_ps": 270, "percent_of_heat": 4.1}, {"branch": 3, "at": "q = (1/9, 0, 1/5)", "equivalent_wavevectors": 8, "frequency_cm-1": 35, "speed_km_per_s": 4.2, "lifetime_ps": 63, "percent_of_heat": 3.6}, {"branch": 3, "at": "q = (1/9, 1/9, 1/5)", "equivalent_wavevectors": 8, "frequency_cm-1": 44, "speed_km_per_s": 4.2, "lifetime_ps": 42, "percent_of_heat": 2.1}, {"branch": 3, "at": "q = (2/9, 1/9, 1/5)", "equivalent_wavevectors": 16, "frequency_cm-1": 60, "speed_km_per_s": 3.7, "lifetime_ps": 31, "percent_of_heat": 2.0}, {"branch": 1, "at": "q = (1/9, 0, 1/5)", "equivalent_wavevectors": 8, "frequency_cm-1": 17, "speed_km_per_s": 2.2, "lifetime_ps": 120, "percent_of_heat": 1.8}, {"branch": 3, "at": "q = (1/9, 1/9, 0)", "equivalent_wavevectors": 4, "frequency_cm-1": 37, "speed_km_per_s": 4.2, "lifetime_ps": 57, "percent_of_heat": 1.7}, {"branch": 2, "at": "q = (1/9, 0, 0)", "equivalent_wavevectors": 4, "frequency_cm-1": 15, "speed_km_per_s": 2.5, "lifetime_ps": 130, "percent_of_heat": 1.6}], "heat_capacity_weighted_anharmonic_linewidth_percent_of_frequency": 0.73, "cubic_forces_at_classical_thermal_displacements_percent_of_harmonic": 15, "four_phonon_percent_of_heat_carrying_phonons_scattering": 4, "tunnelling_percent_of_conductivity": 2}, "structure": {"cell": {"a": 6.346, "c": 12.727}, "sites": [["Mg", "4a", 0, 0, 0], ["Zr", "4b", 0, 0, 0.5], ["Pt", "8d", 0.2608, 0.25, 0.125], ["Sb", "8c", 0, 0, 0.245]], "relaxed_in": "r²SCAN", "starting_structure": "a calculated one from the Open Quantum Materials Database"}, "ground_state": {"method": "r²SCAN", "program": "dft", "energy_above_hull_meV_per_atom": 0, "magnetic_order": "none"}, "notes_on_the_results": {"notes": ["The conductivity would be 4% higher without four-phonon scattering, and unchanged in the relaxation-time approximation.", "Our own correction for the longest sound waves, which phono3py's mesh samples poorly, gives 11% of the conductivity.", "The grains' walls are taken to scatter every phonon. The conductivity in grains includes 0.17 W/(m K) of tunnelling, which was calculated again with the walls' scattering added to the modes' widths. The values by axis within one grain include tunnelling.", "By the fitted force constants, the lowest optical mode at Γ is 90 cm⁻¹, with 80% of its kinetic energy on Pt and 19% on Sb; and the lowest mode of the waves that double the cell, at the zone-boundary point q = (0, 0, 1), is 58 cm⁻¹, moving the atoms mostly perpendicular to c, with 61% of its kinetic energy on Pt and 28% on Sb. A mode can be low because its atoms are heavy, so these shares needn't show which atom is held most loosely.", "A separate calculation of its harmonic spectrum, by frozen waves, found no imaginary mode at its own wavevectors.", "The remaining notes are on the crystal's structure and ground state.", "Without spin–orbit coupling, a narrow gap in r²SCAN of a compound of Sb, Te, Hg or Tl can be too wide as well as too narrow."]}, "run_times": {"this_property": ["Drawing of randomly displaced supercells: 2 s on 4 vCPUs (AMD EPYC).", "r²SCAN single point, 122 runs: from 13 s (36 atoms, 16 k-points) to 1.7 min (60 atoms, 60 k-points) on 16 vCPUs (AMD EPYC), summing to 74 min.", "r²SCAN DFPT permittivity and Born charges with their ground state (12 atoms, 147 k-points, 10×10×10 k-mesh for the density and further k-points of its own for the field's response): 78 s on 16 vCPUs (AMD EPYC).", "phono3py and FourPhonon, phonon Boltzmann transport with three-phonon scattering and randomly sampled four-phonon processes, after a fit of force constants to given forces (12 atoms, 810 three-phonon q-points): 3.8 min on 16 vCPUs (AMD EPYC).", "Together these used 21 vCPU-hours."]}}